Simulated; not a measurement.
{"formula": "TaV2", "space_group": "Fd-3m", "property": "the elastic constants, and the bulk, shear and Young's moduli", "method": {"name": "small strains, starting from the crystal as relaxed in PBE+D3", "program": "our DFT code", "run_in": "PBE+D3", "as_run": ["Our DFT code strained the relaxed crystal, in PBE+D3."], "in_general": "The cell is strained slightly along each independent direction, its atoms are relaxed, and the elastic constants are read from the stresses, in the ground state's own method and magnetic order. The moduli are Hill's means for a dense polycrystal at 0 K. They say how a perfect crystal gives at first, and nothing of when it yields or breaks. Our DFT code, VASP or ABINIT gives the forces and stresses, and our own scripts fit the constants to them. Outside our DFT code they also relax the atoms, and they correct VASP's stress for its cutoff."}, "notes": ["Our DFT code strained the relaxed crystal, in PBE+D3."], "structure": {"origin_choice": 2, "cell": {"a": 7.045}, "sites": [["Ta", "8a", 0.125, 0.125, 0.125], ["V", "16d", 0.5, 0.5, 0.5]], "relaxed_in": "PBE+D3", "starting_structure": "a measured one from the Crystallography Open Database"}, "values": {"bulk_modulus_in_GPa": 212, "shear_modulus_in_GPa": 40, "Young's_modulus_in_GPa": 113}, "notes_on_the_results": {"notes": ["Elastic constants in GPa (atoms relaxed under strains of about 2%): C₁₁ = 279, C₁₂ = 179, C₄₄ = 34.8.", "A polycrystal, by Hill's mean: bulk modulus 212 GPa, shear modulus 40.2 GPa, Young's modulus 113 GPa, Poisson's ratio 0.41."]}, "run_times": {"this_calculation": ["Our DFT code, PBE+D3 relaxation in a fixed cell for the elastic constants, 2 runs (6 atoms, 14×14×14 k-mesh, 3 steps): 15 to 31 s each on 16 vCPUs."]}}